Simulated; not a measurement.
{"reaction": "GaMeCl2 → GaMeCl + Cl", "what": "Loss of Cl from dichloro(methyl)gallium as a radical, in the gas", "ligands": {"Me": "methyl"}, "about": "Each species is calculated as one uncharged molecule in vacuum, in its lowest form found, whatever its form in a real solid, liquid or vapour. Molecules are chosen to fill series, and some have never been made.", "series": ["Loss of Cl from MMeCl2 as a radical, in the gas", "Loss of X from GaMeX2 as a radical, in the gas", "Loss of Cl from GaCl2Z as a radical, in the gas", "Loss of Cl from GaClₙMe₃₋ₙ as a radical, in the gas"], "method": {"program": "The DFT code, in Gaussian basis sets, with all electrons and scalar relativity (X2C).", "structures": "Shapes, conformers and spins were searched with the learned potential OrbMol-v2. The lowest few of each spin were then relaxed in PBE0-D3(BJ), which also gave the harmonic vibrations. That used x2c-TZVPPall on C and H, and the energies' basis on other atoms.", "energies": "Single points on those structures, each with a search for lower electronic states, in x2c-TZVPPall (quadruple zeta from K on) with added diffuse functions, and with no counterpoise correction. Open shells are unrestricted, and so is a singlet where that lowers it. Each species has the spin that is lowest in ωB97M-V, which is the main method. ωB97M(2) is a double hybrid.", "CCSD(T)": "On restricted Hartree–Fock orbitals, in x2c-TZVPPall, plus MP2's change on going to x2c-QZVPPall with added diffuse functions. Hf to Hg instead have cc-pwCVTZ-PP and cc-pwCVQZ-PP, with core potentials. The valence is correlated, with any shells just under it, and the rest is frozen. It isn't extrapolated to a complete basis.", "thermal_terms": "An ideal gas at 1 bar, of rigid rotors with PBE0-D3(BJ)'s unscaled harmonic vibrations. The entropy of modes under about 100 cm⁻¹ is damped by Grimme's formula. Only one conformer counts, so entropies and free energies of floppy molecules are rough. All the methods share these terms, and the spin–orbit shift.", "charges_and_bond_orders": "Intrinsic charges and spin populations come from the DFT code's own form of intrinsic atomic orbitals, and bond orders are Wiberg–Mayer indices in similar orbitals.", "spin_orbit_coupling": "Only degenerate radicals' first-order lowering is counted, from their PBE0 orbitals, or for a free atom from the DFT code's built-in PBE atom."}, "check_against_measurements": "This reaction counts as unchecked, as the check had too few cases like it. On 36 measured main-group bond enthalpies (nearly all to H, halogens or alkyls, and none of them to Ga or In), ωB97M-V is off by a mean of 10 kJ/mol (3.1%), and passes the marks that were set beforehand.", "check_of_the_search": "Of 139 random reactions that were searched again, with 2.5 times the effort and other random starts, 0 of 263 species and 2 of 32 saddles came out over 4 kJ/mol lower. The largest fall in a barrier was 41 kJ/mol (13%). The reaction enthalpies moved by a mean of 0.1 kJ/mol (0.04%). That leaves out 1 whose repeat hadn't ended.", "products_less_reactants": {"enthalpy_at_298_K_kJ_per_mol": {"ωB97M-V": 425.6, "PBE0-D3(BJ)": 420.9, "r²SCAN-D4": 421.8, "ωB97M(2)": 428.3, "CCSD(T)": 426.3}, "agreement": "The 5 values agree on its sign. They span 7 kJ/mol, or 2% of ωB97M-V's.", "its_parts_kJ_per_mol": {"ωB97M-V electronic energy": 433.4, "spin–orbit shift": -3.7, "PBE0-D3(BJ) zero-point energy": -6.4, "heating to 298 K": 2.2}, "PBE0-D3(BJ)_entropy_at_298_K_J_per_mol_K": 133, "ωB97M-V_Gibbs_energy_at_1_bar_kJ_per_mol": {"298 K": 386, "500 K": 358, "700 K": 331}, "D3(BJ)_dispersion's_part_of_PBE0's_value_kJ_per_mol": 4.3}, "the_broken_bond_in_PBE0-D3(BJ)": {"ligand": "Cl", "distances_Å": {"Ga–Cl": 2.13}, "bond_order": 0.98, "relaxed_force_constant_N_per_m": 240, "ligand's_intrinsic_charge_e": -0.32, "ligand's_Bader_charge_e": -0.59, "electronic_energy_to_part_the_unrelaxed_fragments_kJ_per_mol": 433, "their_relaxation_afterwards_kJ_per_mol": {"the rest": -6, "the ligand": 0}}, "ceilings_on_the_rate": {"method": "A rough ceiling, as no path was searched: the equilibrium constant, times the rate at which the two products would rejoin if every collision of hard spheres 5 Å across did so, and at most kT/h. A barrier to rejoining, a change of spin or the need to line up makes the real rate lower, perhaps by powers of ten. It's the forward rate alone, in the high-pressure limit, so a small molecule at a reactor's pressure can be far slower, and a surface far faster. The rates aren't checked against measurements, and an error of 10 kJ/mol changes one 8-fold at 300 °C. The methods share their entropies, whose error can be tenfold too, and isn't in the spread.", "200 °C": {"log10_of_the_rate_per_s": {"ωB97M-V": -30.1, "PBE0-D3(BJ)": -29.6, "r²SCAN-D4": -29.7, "ωB97M(2)": -30.4, "CCSD(T)": -30.2}, "spread_across_methods_in_powers_of_ten": 0.8, "in_ωB97M-V": {"set_by": "the products' parting", "ΔH_kJ_per_mol": 426, "log10_of_the_prefactor_of_exp(−ΔH/RT)_per_s": 16.9}}, "300 °C": {"log10_of_the_rate_per_s": {"ωB97M-V": -21.9, "PBE0-D3(BJ)": -21.5, "r²SCAN-D4": -21.6, "ωB97M(2)": -22.2, "CCSD(T)": -22.0}, "spread_across_methods_in_powers_of_ten": 0.7, "in_ωB97M-V": {"set_by": "the products' parting", "ΔH_kJ_per_mol": 426, "log10_of_the_prefactor_of_exp(−ΔH/RT)_per_s": 16.9}}, "400 °C": {"log10_of_the_rate_per_s": {"ωB97M-V": -16.2, "PBE0-D3(BJ)": -15.8, "r²SCAN-D4": -15.9, "ωB97M(2)": -16.4, "CCSD(T)": -16.2}, "spread_across_methods_in_powers_of_ten": 0.6, "in_ωB97M-V": {"set_by": "the products' parting", "ΔH_kJ_per_mol": 426, "log10_of_the_prefactor_of_exp(−ΔH/RT)_per_s": 16.9}}}, "species": [{"species": "GaMeCl2", "name": "dichloro(methyl)gallium", "formula": "CH3Cl2Ga", "spin": "singlet", "starts_relaxed": {"by the learned potential": 24, "by DFT, until clearly higher": 3}, "in_PBE0-D3(BJ)": {"bonds_to_the_centre": [{"ligand": "Me", "count": 1, "distances_Å": {"Ga–C": 1.93}, "bond_order": 0.9, "relaxed_force_constant_N_per_m": 253, "ligand's_intrinsic_charge_e": -0.24}, {"ligand": "Cl", "count": 2, "distances_Å": {"Ga–Cl": 2.13}, "bond_order": 0.98, "relaxed_force_constant_N_per_m": 240, "ligand's_intrinsic_charge_e": -0.32}], "angles_degrees": {"C–Ga–Cl": [123], "Cl–Ga–Cl": [114]}, "centre's_charge_e": {"intrinsic": 0.88, "Bader": 1.49}, "dipole_moment_D": 2.87, "highest_filled_level_eV": -8.81, "orbital_gap_eV": 7.6, "zero_point_energy_kJ_per_mol": 101.0, "entropy_at_298_K_J_per_mol_K": 350, "strongest_harmonic_infrared_bands_[cm⁻¹,km/mol]": [[392, 27], [429, 95], [605, 27], [740, 17], [779, 43]], "atoms_Å": "Ga 0.000 0.000 0.000; C -0.893 -1.240 1.180; H -1.781 -1.626 0.678; H -1.206 -0.723 2.086; H -0.231 -2.068 1.428; Cl 1.779 -0.473 -1.070; Cl -0.720 1.972 -0.362"}}, {"species": "GaMeCl", "name": "chloro(methyl)gallium", "formula": "CH3ClGa", "spin": "doublet", "⟨S²⟩_in_ωB97M-V": 0.754, "starts_relaxed": {"by the learned potential": 24, "by DFT, until clearly higher": 3}, "in_PBE0-D3(BJ)": {"bonds_to_the_centre": [{"ligand": "Me", "count": 1, "distances_Å": {"Ga–C": 1.994}, "bond_order": 0.92, "relaxed_force_constant_N_per_m": 171, "ligand's_intrinsic_charge_e": -0.22}, {"ligand": "Cl", "count": 1, "distances_Å": {"Ga–Cl": 2.18}, "bond_order": 1.01, "relaxed_force_constant_N_per_m": 193, "ligand's_intrinsic_charge_e": -0.35}], "angles_degrees": {"C–Ga–Cl": [115]}, "centre's_charge_e": {"intrinsic": 0.57, "Bader": 0.92}, "centre's_intrinsic_spin_population": 0.68, "dipole_moment_D": 2.75, "highest_filled_level_eV": -6.0, "orbital_gap_eV": 3.03, "zero_point_energy_kJ_per_mol": 94.6, "entropy_at_298_K_J_per_mol_K": 318, "strongest_harmonic_infrared_bands_[cm⁻¹,km/mol]": [[368, 65], [502, 21], [726, 17], [1426, 3], [1437, 7]], "atoms_Å": "Ga 0.000 0.000 0.000; C 1.045 1.697 0.048; H 1.202 2.004 -0.987; H 0.524 2.472 0.605; H 2.005 1.466 0.512; Cl 0.962 -1.624 -1.090"}}, {"species": "Cl", "name": "chlorine atom", "formula": "Cl", "smiles": "[Cl]", "spin": "doublet", "⟨S²⟩_in_ωB97M-V": 0.752}], "run_times": ["search over shapes, conformers and spins, with the learned potential OrbMol-v2, 2 runs (6 to 7 atoms): 27 to 28 s each on 4 vCPUs (AMD EPYC).", "PBE0-D3(BJ) relaxations and vibrations, in the DFT code, 3 runs (1 to 7 atoms): 5 to 156 s each on 4 vCPUs (AMD EPYC, Intel Xeon).", "single points in four functionals, with PBE0's charges and bond orders, in the DFT code, 3 runs (1 to 7 atoms): 7 to 58 s each on 4 vCPUs (AMD EPYC, Intel Xeon).", "CCSD(T) in a triple-zeta basis, and MP2 in a quadruple-zeta one, in the DFT code, 2 runs (6 to 7 atoms): 24 to 39 s each on 8 vCPUs (AMD EPYC).", "CCSD(T) in a triple-zeta basis, and MP2 in a quadruple-zeta one, in the DFT code (1 atoms): 4 s on 4 vCPUs (AMD EPYC).", "PBE0-D3(BJ) single points of the two unrelaxed fragments, in the DFT code (6 atoms): 6 s on 4 vCPUs (AMD EPYC)."]}